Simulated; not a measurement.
{"material": "BaZr₀.₇₅Ti₀.₂₅O₃/LaLuO₃ on BaZr₀.₇₅Ti₀.₂₅O₃(001)", "family": "junctions of perovskite oxides", "design": {"substrate": "BaZr0.75Ti0.25O3", "face": "001", "first": "BaZr0.75Ti0.25O3", "second": "LaLuO3"}, "junction": "BaZr₀.₇₅Ti₀.₂₅O₃/LaLuO₃ on BaZr₀.₇₅Ti₀.₂₅O₃(001)", "structure": "perovskite", "substrate": "BaZr₀.₇₅Ti₀.₂₅O₃", "face": "(001)", "method": {"program": "dft", "version": "0.2.0 for most permittivities and relaxations of superlattices", "settings": "PAW at 520 eV. Each layer is relaxed in r²SCAN as a strained bulk crystal. Its band edges are those of a dielectric-dependent hybrid, which is PBE0 with its share of exact exchange set once to the inverse of the layer's electronic permittivity in r²SCAN. r²SCAN adds the shifts from a finer k-mesh and from spin–orbit coupling. The potentials at the atoms of an r²SCAN superlattice line up the two layers, whose middles are held while the interfaces relax, and the barriers are the mean of its two interfaces'."}, "check_against_measurements": {"summary": "The barrier for holes was compared with five measured junctions (Schafranek et al., 2011; Treske et al., 2015; Baniecki et al., 2017; Kim et al., 2019; Hoffmann et al., 2026), which are too few for a verdict. Two of the five are photoemission values that their authors think 0.3 and 0.4 eV too small, and two more junctions were left out since laboratories disagree. Its mean error was 0.58 eV in a value, more than the measured values' mean size of 0.34 eV, and 0.43 eV in a change between two junctions, which beats predicting no change (0.73 eV) only through one of the five. Two barriers calculated as 1.1 eV were measured as 0.16 and 0.30 eV, and one calculated as −0.54 eV as 0.15 eV. HSE06, which hadn't been chosen beforehand, did better on the same five, with 0.37 eV in a value and 0.16 eV in a change. The barrier for electrons did worse than predicting no change, with a mean error of 1.2 eV on six junctions, whose values were derived from valence offsets and gaps, or from tunnelling fits that their authors call underestimates (Kim et al., 2017 and 2019; Cho et al., 2021). Alloys and the gaps are unchecked.", "properties": {"barrier for holes": {"bar": "missed, with too few cases, an error in a change of 0.43 eV, against a bar of 0.35 and 0.73 for predicting no change, and an error in a value of 0.58 eV, against a bar of 0.17", "least_change_taken_as_resolved": "0.75 eV"}}, "failed": {"barrier for electrons": "an error in a change of 0.83 eV, against a bar of 0.13 and 0.27 for predicting no change"}}, "warnings": "An alloy is one small ordered cell, the interfaces are undoped, and the atoms don't vibrate. Whether a layer could be grown, or would relax its strain, separate or take another structure, is untested. Each bulk layer keeps a centre of inversion, so a ferroelectric is calculated unpolarised. The superlattice's free planes can polarise. In five junctions with a titanate, barring their moves in the plane changed the r²SCAN line-up by up to 0.05 eV. Relaxed in the DFT code's r²SCAN, eleven alloys' lattice constants lay from 0.1% below to 0.8% above the interpolated ones, so an alloy's strains can be out by that much. Two B cations in equal amounts are in rock-salt order, whose gap may be far from a random alloy's. The layers share an AO plane at one interface and a BO₂ plane at the other, and the barriers are the mean of the two. Those planes leave no charge even where the cations' valences differ, so any electron gas is left out.", "definitions": "The barrier for electrons is the second layer's conduction edge less the first's, and that for holes is the first's valence edge less the second's. Of the four methods, the last is the result, and the only one that the check against measurements speaks of. The substrate only sets the lattice in the plane. Strain is positive under tension, against a lattice that in an alloy is interpolated linearly between calculated ones.", "barriers_from_the_first_layer_into_the_second_eV": {"r²SCAN": {"electrons": 2.402, "holes": -0.633}, "HSE06": {"electrons": 2.737, "holes": -0.342}, "dielectric-dependent hybrid": {"electrons": 2.789, "holes": -0.244}, "that hybrid with spin–orbit coupling": {"electrons": 2.796, "holes": -0.449}}, "calculated_alignment": "staggered (type II)", "layers": [{"material": "BaZr₀.₇₅Ti₀.₂₅O₃", "is_an_ordered_model_of_an_alloy": true, "strains_along_the_cell_vectors_in_the_plane_percent": [0.0, 0.0], "principal_strains_in_the_plane_percent": [0.0, 0.0], "strain_along_the_growth_percent": 0.04, "mean_bonds_A": {"Zr–O": 2.1, "Ti–O": 2.008}, "mean_B_O_B_angles_degrees": {"in the plane": 177.9, "across the plane": 180.0}, "electronic_permittivity_r2scan": 4.79, "share_of_exact_exchange": 0.209, "orbitals_of_the_edges_r2scan": {"valence": {"O 2p": 0.998}, "conduction": {"O 2p": 0.011, "Zr 4d": 0.286, "Ti 3d": 0.7}}, "gap_eV": {"r²SCAN": 2.817, "HSE06": 3.893, "dielectric-dependent hybrid": 4.261, "that hybrid with spin–orbit coupling": 4.255}, "structure_before_relaxing_A": {"symbols": ["O", "O", "O", "O", "O", "O", "O", "O", "O", "O", "O", "O", "Zr", "Zr", "Zr", "Ti", "Ba", "Ba", "Ba", "Ba"], "cell": [[5.872, 0.0, 0.0], [0.0, 5.872, 0.0], [0.0, 0.0, 8.305]], "positions": [[1.3212, 1.6148, -0.207607], [4.2572, 1.3212, 0.207607], [1.6148, 4.5508, -0.207607], [4.5508, 4.2572, 0.207607], [0.293626, 0.0, 2.07625], [2.642374, 2.936, 2.07625], [1.3212, 1.6148, 4.360107], [4.2572, 1.3212, 3.944893], [1.6148, 4.5508, 4.360107], [4.5508, 4.2572, 3.944893], [-0.293626, 0.0, 6.22875], [3.229626, 2.936, 6.22875], [0.0, 0.0, 0.0], [2.936, 2.936, 0.0], [0.0, 0.0, 4.1525], [2.936, 2.936, 4.1525], [2.936, 0.0, 2.07625], [0.0, 2.936, 2.07625], [2.936, 0.0, 6.22875], [0.0, 2.936, 6.22875]]}, "structure_after_relaxing_A": {"symbols": ["O", "O", "O", "O", "O", "O", "O", "O", "O", "O", "O", "O", "Zr", "Zr", "Zr", "Ti", "Ba", "Ba", "Ba", "Ba"], "cell": [[5.872, 0.0, 0.0], [0.0, 5.872, 0.0], [-4.1e-05, -5.2e-05, 8.307909]], "positions": [[1.423953, 1.517184, 8.307397], [4.354761, 1.423989, 0.000397], [1.517198, 4.447959, 8.307513], [4.448006, 4.354764, 0.000512], [0.000598, 7.2e-05, 2.091079], [2.935438, 2.935915, 2.16014], [1.517844, 1.503523, 4.154386], [4.368435, 1.517839, 4.15362], [1.503524, 4.35411, 4.154289], [4.354115, 4.368425, 4.153524], [5.871361, -0.000124, 6.21683], [2.936521, 2.936033, 6.147769], [-0.0, -0.0, 0.0], [2.936, 2.936, 0.0], [-2.1e-05, -2.6e-05, 4.153955], [2.935979, 2.935974, 4.153955], [2.935975, -2.7e-05, 2.122803], [-4e-06, 2.935968, 2.122812], [2.935984, -2.5e-05, 6.185106], [-3.7e-05, 2.93598, 6.185097]]}}, {"material": "LaLuO₃", "is_an_ordered_model_of_an_alloy": false, "strains_along_the_cell_vectors_in_the_plane_percent": [-0.73, -0.73], "principal_strains_in_the_plane_percent": [-0.73, -0.73], "strain_along_the_growth_percent": 0.69, "mean_bonds_A": {"Lu–O": 2.205}, "warning": "The spin–orbit shift of a valence edge with Lu 4f in it is r²SCAN's, and is too large. In LaLuO₃ the DFT code gives 0.21 eV in r²SCAN, and 0.04 eV in the hybrid itself.", "mean_B_O_B_angles_degrees": {"in the plane": 142.9, "across the plane": 140.8}, "electronic_permittivity_r2scan": 4.37, "share_of_exact_exchange": 0.229, "orbitals_of_the_edges_r2scan": {"valence": {"O 2p": 0.673, "Lu 5p": 0.006, "Lu 4f": 0.282, "La 5p": 0.005, "La 5d": 0.025, "La 4f": 0.008}, "conduction": {"O 2p": 0.017, "Lu 5d": 0.309, "La 5d": 0.125, "La 4f": 0.549}}, "gap_eV": {"r²SCAN": 4.586, "HSE06": 6.288, "dielectric-dependent hybrid": 6.807, "that hybrid with spin–orbit coupling": 6.602}, "structure_before_relaxing_A": {"symbols": ["O", "O", "O", "O", "O", "O", "O", "O", "O", "O", "O", "O", "Lu", "Lu", "Lu", "Lu", "La", "La", "La", "La"], "cell": [[5.872, 0.0, 0.0], [0.0, 5.872, 0.0], [0.0, 0.0, 8.4017]], "positions": [[1.3212, 1.6148, -0.210044], [4.2572, 1.3212, 0.210044], [1.6148, 4.5508, -0.210044], [4.5508, 4.2572, 0.210044], [0.293597, 0.0, 2.100425], [2.642403, 2.936, 2.100425], [1.3212, 1.6148, 4.410894], [4.2572, 1.3212, 3.990806], [1.6148, 4.5508, 4.410894], [4.5508, 4.2572, 3.990806], [-0.293597, 0.0, 6.301275], [3.229597, 2.936, 6.301275], [0.0, 0.0, 0.0], [2.936, 2.936, 0.0], [0.0, 0.0, 4.20085], [2.936, 2.936, 4.20085], [2.936, 0.0, 2.100425], [0.0, 2.936, 2.100425], [2.936, 0.0, 6.301275], [0.0, 2.936, 6.301275]]}, "structure_after_relaxing_A": {"symbols": ["O", "O", "O", "O", "O", "O", "O", "O", "O", "O", "O", "O", "Lu", "Lu", "Lu", "Lu", "La", "La", "La", "La"], "cell": [[5.872, 0.0, 0.0], [0.0, 5.872, 0.0], [0.0, 0.0, 8.422978]], "positions": [[1.15898, 1.780349, 7.881127], [4.09498, 1.155651, 0.541851], [1.77702, 4.716349, 7.881127], [4.71302, 4.091651, 0.541851], [0.696266, 0.277591, 2.105745], [2.239734, 3.213591, 2.105745], [1.15898, 1.780349, 4.75334], [4.09498, 1.155651, 3.669638], [1.77702, 4.716349, 4.75334], [4.71302, 4.091651, 3.669638], [5.175734, -0.277591, 6.317234], [3.632266, 2.658409, 6.317234], [0.0, 0.0, -0.0], [2.936, 2.936, -0.0], [0.0, 0.0, 4.211489], [2.936, 2.936, 4.211489], [3.014295, -0.260976, 2.105745], [-0.078295, 2.675024, 2.105745], [2.857705, 0.260976, 6.317234], [0.078295, 3.196976, 6.317234]]}}], "superlattice": {"thicknesses_A": {"BaZr₀.₇₅Ti₀.₂₅O₃": 22.8, "LaLuO₃": 27.4}, "atoms_held": [1, 3, 6, 8, 11, 14, 17, 20, 23, 26, 29, 31, 34, 36, 39, 42, 45, 48, 51, 53, 56, 59, 63, 66, 70, 73, 76, 79, 82, 85, 89, 92, 95, 98, 102, 105, 108, 111, 115, 118], "structure_before_relaxing_A": {"symbols": ["O", "O", "O", "O", "O", "O", "O", "O", "O", "O", "O", "O", "O", "O", "O", "O", "O", "O", "O", "O", "O", "O", "O", "O", "O", "O", "O", "O", "O", "O", "O", "O", "O", "Zr", "Zr", "Zr", "Zr", "Zr", "Zr", "Zr", "Zr", "Ti", "Ti", "Ti", "Ba", "Ba", "Ba", "Ba", "Ba", "Ba", "Ba", "Ba", "Ba", "Ba", "Ba", "O", "O", "O", "O", "O", "O", "O", "O", "O", "O", "O", "O", "O", "O", "O", "O", "O", "O", "O", "O", "O", "O", "O", "O", "O", "O", "O", "O", "O", "O", "O", "O", "O", "O", "O", "O", "O", "O", "O", "Lu", "Lu", "Lu", "Lu", "Lu", "Lu", "Lu", "Lu", "Lu", "Lu", "Lu", "Lu", "Lu", "La", "La", "La", "La", "La", "La", "La", "La", "La", "La", "La", "La", "La"], "cell": [[5.872, 0.0, 0.0], [0.0, 5.872, 0.0], [-0.000113, -0.000143, 50.221428]], "positions": [[1.423881, 1.517093, 50.220916], [1.423953, 1.517184, 8.307397], [1.423912, 1.517132, 16.615306], [4.35472, 1.423937, 8.308306], [4.354679, 1.423885, 16.616215], [1.517126, 4.447868, 50.221032], [1.517198, 4.447959, 8.307513], [1.517157, 4.447907, 16.615422], [4.447965, 4.354712, 8.308421], [4.447924, 4.35466, 16.61633], [0.000598, 7.2e-05, 2.091079], [0.000557, 2e-05, 10.398988], [0.000516, -3.2e-05, 18.706897], [2.935438, 2.935915, 2.16014], [2.935397, 2.935863, 10.468049], [2.935356, 2.935811, 18.775958], [1.517844, 1.503523, 4.154386], [1.517803, 1.503471, 12.462295], [1.517762, 1.503419, 20.770204], [4.368435, 1.517839, 4.15362], [4.368394, 1.517787, 12.461529], [4.368353, 1.517735, 20.769438], [1.503524, 4.35411, 4.154289], [1.503483, 4.354058, 12.462198], [1.503442, 4.354006, 20.770107], [4.354115, 4.368425, 4.153524], [4.354074, 4.368373, 12.461433], [4.354033, 4.368321, 20.769342], [5.871361, 5.871876, 6.21683], [5.87132, 5.871824, 14.524739], [2.936521, 2.936033, 6.147769], [2.93648, 2.935981, 14.455678], [2.936439, 2.935929, 22.763587], [0.0, -0.0, -0.0], [5.871959, 5.871948, 8.307909], [5.871918, 5.871896, 16.615818], [2.935959, 2.935948, 8.307909], [2.935918, 2.935896, 16.615818], [5.871979, 5.871974, 4.153955], [5.871938, 5.871922, 12.461864], [5.871897, 5.87187, 20.769773], [2.935979, 2.935974, 4.153955], [2.935938, 2.935922, 12.461864], [2.935897, 2.93587, 20.769773], [2.935975, 5.871973, 2.122803], [2.935934, 5.871921, 10.430712], [2.935893, 5.871869, 18.738621], [-4e-06, 2.935968, 2.122812], [5.871955, 2.935916, 10.430721], [5.871914, 2.935864, 18.73863], [2.935984, 5.871975, 6.185106], [2.935943, 5.871923, 14.493015], [5.871963, 2.93598, 6.185097], [5.871922, 2.935928, 14.493006], [5.871881, 2.935876, 22.800915], [1.158867, 1.780206, 24.410643], [1.158867, 1.780206, 32.833621], [1.158867, 1.780206, 41.256599], [4.094867, 1.155508, 25.494345], [4.094867, 1.155508, 33.917323], [4.094867, 1.155508, 42.340301], [4.09498, 1.155651, 0.541851], [1.776907, 4.716206, 24.410643], [1.776907, 4.716206, 32.833621], [1.776907, 4.716206, 41.256599], [4.712907, 4.091508, 25.494345], [4.712907, 4.091508, 33.917323], [4.712907, 4.091508, 42.340301], [4.71302, 4.091651, 0.541851], [0.696153, 0.277448, 27.058239], [0.696153, 0.277448, 35.481217], [0.696153, 0.277448, 43.904195], [2.239621, 3.213448, 27.058239], [2.239621, 3.213448, 35.481217], [2.239621, 3.213448, 43.904195], [1.158867, 1.780206, 29.705834], [1.158867, 1.780206, 38.128812], [1.158867, 1.780206, 46.55179], [4.094867, 1.155508, 28.622132], [4.094867, 1.155508, 37.04511], [4.094867, 1.155508, 45.468088], [1.776907, 4.716206, 29.705834], [1.776907, 4.716206, 38.128812], [1.776907, 4.716206, 46.55179], [4.712907, 4.091508, 28.622132], [4.712907, 4.091508, 37.04511], [4.712907, 4.091508, 45.468088], [5.175621, 5.594266, 22.84675], [5.175621, 5.594266, 31.269728], [5.175621, 5.594266, 39.692706], [5.175621, 5.594266, 48.115684], [3.632153, 2.658266, 31.269728], [3.632153, 2.658266, 39.692706], [3.632153, 2.658266, 48.115684], [5.871887, 5.871857, 24.952494], [5.871887, 5.871857, 33.375472], [5.871887, 5.871857, 41.79845], [2.935887, 2.935857, 24.952494], [2.935887, 2.935857, 33.375472], [2.935887, 2.935857, 41.79845], [2.936, 2.936, -0.0], [5.871887, 5.871857, 29.163983], [5.871887, 5.871857, 37.586961], [5.871887, 5.871857, 46.009939], [2.935887, 2.935857, 29.163983], [2.935887, 2.935857, 37.586961], [2.935887, 2.935857, 46.009939], [3.014182, 5.610881, 27.058239], [3.014182, 5.610881, 35.481217], [3.014182, 5.610881, 43.904195], [5.793592, 2.674881, 27.058239], [5.793592, 2.674881, 35.481217], [5.793592, 2.674881, 43.904195], [2.857592, 0.260833, 22.84675], [2.857592, 0.260833, 31.269728], [2.857592, 0.260833, 39.692706], [2.857592, 0.260833, 48.115684], [0.078182, 3.196833, 31.269728], [0.078182, 3.196833, 39.692706], [0.078182, 3.196833, 48.115684]]}, "structure_after_relaxing_A": {"symbols": ["O", "O", "O", "O", "O", "O", "O", "O", "O", "O", "O", "O", "O", "O", "O", "O", "O", "O", "O", "O", "O", "O", "O", "O", "O", "O", "O", "O", "O", "O", "O", "O", "O", "Zr", "Zr", "Zr", "Zr", "Zr", "Zr", "Zr", "Zr", "Ti", "Ti", "Ti", "Ba", "Ba", "Ba", "Ba", "Ba", "Ba", "Ba", "Ba", "Ba", "Ba", "Ba", "O", "O", "O", "O", "O", "O", "O", "O", "O", "O", "O", "O", "O", "O", "O", "O", "O", "O", "O", "O", "O", "O", "O", "O", "O", "O", "O", "O", "O", "O", "O", "O", "O", "O", "O", "O", "O", "O", "O", "Lu", "Lu", "Lu", "Lu", "Lu", "Lu", "Lu", "Lu", "Lu", "Lu", "Lu", "Lu", "Lu", "La", "La", "La", "La", "La", "La", "La", "La", "La", "La", "La", "La", "La"], "cell": [[5.872, 0.0, 0.0], [0.0, 5.872, 0.0], [-0.000113, -0.000143, 50.221428]], "positions": [[1.180145, 1.670118, 49.750496], [1.423953, 1.517184, 8.307397], [1.425147, 1.506941, 16.598641], [4.35472, 1.423937, 8.308306], [4.364334, 1.435517, 16.668642], [1.666523, 4.683576, 49.743661], [1.517198, 4.447959, 8.307513], [1.503444, 4.43837, 16.572594], [4.447965, 4.354712, 8.308421], [4.434428, 4.362375, 16.655068], [0.184395, 0.031575, 2.046501], [0.000557, 2e-05, 10.398988], [0.0832, -0.052637, 18.724283], [2.809774, 2.94603, 2.218874], [2.935397, 2.935863, 10.468049], [2.813546, 2.932137, 18.778902], [1.548633, 1.485689, 4.220979], [1.517803, 1.503471, 12.462295], [1.520497, 1.422273, 20.940315], [4.389914, 1.50108, 4.112638], [4.368394, 1.517787, 12.461529], [4.374807, 1.48965, 20.627229], [1.494279, 4.330914, 4.2182], [1.503483, 4.354058, 12.462198], [1.545125, 4.378553, 20.946943], [4.380965, 4.3829, 4.109538], [4.354074, 4.368373, 12.461433], [4.3199, 4.351825, 20.681555], [5.858171, 5.877337, 6.211952], [5.87132, 5.871824, 14.524739], [2.973057, 2.936908, 6.166834], [2.93648, 2.935981, 14.455678], [3.163044, 2.741564, 22.689686], [-0.076737, 0.016458, -0.057808], [5.871959, 5.871948, 8.307909], [5.874003, 5.869229, 16.622133], [2.935959, 2.935948, 8.307909], [2.922322, 2.939134, 16.622593], [5.852413, 5.838963, 4.149948], [5.871938, 5.871922, 12.461864], [5.875623, 5.924173, 20.796923], [2.868827, 2.894704, 4.148634], [2.935938, 2.935922, 12.461864], [2.991816, 3.025933, 20.790962], [2.931278, 5.829187, 2.186336], [2.935934, 5.871921, 10.430712], [2.932613, 5.89803, 18.733877], [-0.022775, 2.896937, 2.183516], [5.871955, 2.935916, 10.430721], [5.874139, 2.945171, 18.725007], [2.935278, 5.855208, 6.199475], [2.935943, 5.871923, 14.493015], [5.849178, 2.921898, 6.19737], [5.871922, 2.935928, 14.493006], [5.893809, 3.022211, 22.809564], [1.123069, 1.844662, 24.715359], [1.158867, 1.780206, 32.833621], [1.161501, 1.781864, 41.253856], [4.088672, 1.14291, 25.247398], [4.094867, 1.155508, 33.917323], [4.105698, 1.174043, 42.351614], [4.083981, 1.084553, 0.135226], [1.95316, 4.869226, 24.416965], [1.776907, 4.716206, 32.833621], [1.770936, 4.717552, 41.251895], [4.734633, 4.102065, 25.451959], [4.712907, 4.091508, 33.917323], [4.697909, 4.111858, 42.356841], [4.794428, 4.084519, 0.132943], [0.707618, 0.234038, 27.065133], [0.696153, 0.277448, 35.481217], [0.708516, 0.290243, 43.899505], [2.28046, 3.267984, 27.041235], [2.239621, 3.213448, 35.481217], [2.22359, 3.226437, 43.897846], [1.193919, 1.776361, 29.691586], [1.158867, 1.780206, 38.128812], [1.157433, 1.783688, 46.575993], [4.13441, 1.193031, 28.526368], [4.094867, 1.155508, 37.04511], [4.10247, 1.167067, 45.472354], [1.767727, 4.700831, 29.732706], [1.776907, 4.716206, 38.128812], [1.785381, 4.731836, 46.563603], [4.725733, 4.112896, 28.588704], [4.712907, 4.091508, 37.04511], [4.714996, 4.098122, 45.492409], [5.400142, 5.838126, 22.805961], [5.171707, 5.602588, 31.263561], [5.175621, 5.594266, 39.692706], [5.254185, 5.663092, 48.109094], [3.648529, 2.657332, 31.259378], [3.632153, 2.658266, 39.692706], [3.56842, 2.698449, 48.084963], [5.960554, 5.85084, 24.969235], [5.871887, 5.871857, 33.375472], [5.874373, 5.878401, 41.796117], [2.907628, 2.963368, 24.951507], [2.935887, 2.935857, 33.375472], [2.930309, 2.942514, 41.797457], [2.974571, 2.967871, -0.01689], [5.881351, 5.876598, 29.15197], [5.871887, 5.871857, 37.586961], [5.896399, 5.878728, 45.991872], [2.968358, 2.957578, 29.148453], [2.935887, 2.935857, 37.586961], [2.910935, 2.945191, 46.000234], [3.058128, 5.643782, 26.967989], [3.014182, 5.610881, 35.481217], [3.026712, 5.619619, 43.908456], [5.845238, 2.678518, 27.009058], [5.793592, 2.674881, 35.481217], [5.776898, 2.682714, 43.908005], [3.001442, 0.248681, 22.809342], [2.852322, 0.264395, 31.267899], [2.857592, 0.260833, 39.692706], [2.865991, 0.276495, 48.146067], [0.100758, 3.202365, 31.250931], [0.078182, 3.196833, 39.692706], [0.030066, 3.187415, 48.142078]]}}, "run_times": ["r²SCAN relaxation of a strained layer in the DFT code, 4 runs (20 atoms): 45 to 158 s each on 16 vCPUs (AMD EPYC, Intel Xeon).", "r²SCAN bands and permittivity of a strained layer in the DFT code, 2 runs (20 atoms): 88 to 196 s each on 16 vCPUs (AMD EPYC, Intel Xeon).", "r²SCAN, HSE06, dielectric-dependent hybrid and spin–orbit levels of a strained layer in the DFT code, 2 runs (20 atoms): 324 to 945 s each on 16 vCPUs (Intel Xeon).", "r²SCAN relaxation of the superlattice (120 atoms): 543 s on 16 vCPUs (Intel Xeon)."]}